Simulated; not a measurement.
{"material": "P4/mcc NbTe₄(100) on P6₃/mmc Cr₂AlC(0001)", "family": "joints between two conductors", "design": {"substrate": "Cr2AlC", "film": "NbTe4", "fit": 1}, "method": "One abrupt interface between two stoichiometric slabs in vacuum, at 0 K, with the film strained to the substrate. Indices are on the axes of each space group's standard setting. Each crystal was relaxed beforehand in r²SCAN+rVV10 in VASP. The learned potential PET-MAD ranked its faces and endings, and with D3 chose the arrangement, and but for magnetic metals and some other magnets set the film's thinning and inner displacements and each slab's far face, which DFT holds as they are. r²SCAN+rVV10 in our DFT code (PAW, 480 eV, dipole correction) relaxed up to 6 Å on each side of the interface, and the same atoms of each slab alone, for up to three pairs of endings. The values are those of the pair with the highest work of separation less the cost of its two cuts, which is the potential's less what the bare slabs gain in DFT.", "check_against_measurements": {"summary": "The works were compared with published values for 30 pairs. The 6 pairs of solid elements, whose values rest on estimated surface energies, were 0.27 J/m² off (root mean square), but the 24 of a metal on a carbide, nitride or boride, mostly measured as liquid drops and then raised by 28% (the median by which the solid metals' calculated surface energies exceed their liquids' measured surface tensions), were 1.3 J/m² too high on average, and their differences hardly beat predicting none (1.15 against 1.26 J/m²). The work functions of 41 faces, nearly all of elements, were 0.31 eV off, and 0.11 eV too low on average. Works between other compounds, and the distance, are unchecked. About a fifth of the library was added after this comparison: most of its magnets, ordered alloys and semimetals, every crystal of over 24 atoms, and those with Pr, Nd or a noble gas.", "properties": {"work of separation": {"bar": "missed, with an error in a change of 1.18 J/m², against a bar of 0.45 and 1.44 for predicting no change", "least_change_taken_as_resolved": "1.45 J/m²"}, "contact potential": {"bar": "missed, with an error in a change of 0.41 eV, against a bar of 0.30 and 0.82 for predicting no change", "least_change_taken_as_resolved": "0.45 eV"}}}, "warnings": ["Cr₂AlC is taken to have no magnetic order, and so has no spin here, whether or not r²SCAN would give it a moment.", "Nothing tests how far the two crystals would react in time, or whether this interface could be grown. Other faces, endings or oxygen contents can give very different values."], "caution": "Some of these results are doubtful; see the notes after them.", "substrate": {"formula": "Cr2AlC", "space_group": "P6_3/mmc", "lattice_lengths_A": [2.824, 2.824, 12.603], "face": "(0001)", "cells_in_the_ending": 1, "outer_planes_before_relaxing": "Cr, C at 1.1 Å, Cr at 2.1 Å", "on_the_relaxed_bare_face": "each element's outermost atom lies at a depth of 0.0 Å for Cr, 1.0 Å for C and 4.2 Å for Al", "bare_work_function_eV": 4.72}, "film": {"formula": "NbTe4", "space_group": "P4/mcc", "lattice_lengths_A": [6.55, 6.55, 6.895], "face": "(100)", "cells_in_the_ending": 1, "outer_planes_before_relaxing": "Te₂, Te₂ at 1.2 Å, Nb₂ at 2.1 Å", "on_the_relaxed_bare_face": "each element's outermost atom lies at a depth of 0.0 Å for Te and 2.2 Å for Nb", "note": "The lattice lengths are the unstrained crystal's, and the bare levels the strained film's.", "bare_work_function_eV": 4.8}, "fit": "3 cells of NbTe₄(100) on 20 of Cr₂AlC(0001), with [011] along [1-100], in 138.2 Å² and 220 atoms; the film is strained by +4.3% and −2.2% in the plane and −0.2% along its normal", "values": {"work_of_separation_J_per_m2": 2.37, "shortest_distance_across_A": 2.47, "contact_potential_eV": 0.08}, "standard_errors": {}, "definitions": {"work_of_separation_J_per_m2": "The energy to part the interface into two relaxed slabs, with the film still strained.", "shortest_distance_across_A": "The shortest distance between an atom of the substrate and one of the film.", "contact_potential_eV": "The film's work function less the substrate's, on the bare faces that join."}, "search": ["the learned potential PET-MAD, with D3's dispersion, relaxed 32 placings of 2 pairs of endings, and has a work of separation of 2.31 J/m² for this one", "Cr₂AlC ends, before relaxing and in one cell of its face, in Cr, C at 1.1 Å, Cr at 2.1 Å", "NbTe₄ ends, before relaxing and in one cell of its face, in Te₂, Te₂ at 1.2 Å, Nb₂ at 2.1 Å"], "other_endings": ["in the same DFT with Cr₂AlC ending in Al, Cr at 2.1 Å, which ranks 1.17 J/m² behind: contact potential +0.32 eV and work of separation 1.17 J/m², with a bare work function of 4.49 eV for Cr₂AlC and Te–Al nearest across (its joined cell's furthest atom, of Te, moved 1.06 Å)"], "bonding": "shortest distance across 2.47 Å (Te–Cr, the film's atom first); contacts within 1.17 times their covalent radii and 0.7 Å of both atoms' shortest: Te–Cr 21.7 per nm² at 2.47–3.03 Å", "structure": {"cell_A": [[0.0, 9.783, 0.0], [-14.121, -4.892, 0.0], [0.0, 0.0, 38.4]], "symbols": "Al Cr C Cr Al Cr C Cr Al Cr C Cr Al Cr C Cr Al Cr C Cr Al Cr C Cr Al Cr C Cr Al Cr C Cr Al Cr C Cr Al Cr C Cr Al Cr C Cr Al Cr C Cr Al Cr C Cr Al Cr C Cr Al Cr C Cr Al Cr C Cr Al Cr C Cr Al Cr C Cr Al Cr C Cr Al Cr C Cr Al Cr C Cr Al Cr C Cr Al Cr C Cr Al Cr C Cr Al Cr C Cr Al Cr C Cr Al Cr C Cr Al Cr C Cr Al Cr C Cr Al Cr C Cr Al Cr C Cr Al Cr C Cr Al Cr C Cr Al Cr C Cr Al Cr C Cr Al Cr C Cr Al Cr C Cr Al Cr C Cr Al Cr C Cr Al Cr C Cr Te Te Te Te Nb Nb Te Te Te Te Te Te Te Te Nb Nb Te Te Te Te Te Te Te Te Nb Nb Te Te Te Te Te Te Te Te Nb Nb Te Te Te Te Te Te Te Te Nb Nb Te Te Te Te Te Te Te Te Nb Nb Te Te Te Te", "substrate_atoms": 160, "positions_from_the_learned_potential_A": [[-12.71, -0.81, 7.56], [-11.3, -1.63, 9.73], [-12.71, -2.44, 10.79], [-12.71, -0.81, 11.87], [-11.3, -1.63, 13.96], [-12.7, -0.8, 16.03], [-12.7, -2.42, 17.08], [-11.32, -1.67, 18.18], [-9.89, -0.81, 7.56], [-8.47, -1.63, 9.73], [-9.88, -2.44, 10.79], [-9.88, -0.81, 11.87], [-8.47, -1.64, 13.97], [-9.9, -0.83, 16.05], [-9.85, -2.44, 17.12], [-8.44, -1.6, 18.22], [-11.3, 1.64, 7.56], [-9.88, 0.82, 9.73], [-11.3, 0.0, 10.79], [-11.3, 1.63, 11.87], [-9.89, 0.82, 13.98], [-11.3, 1.63, 16.1], [-11.31, -0.01, 17.15], [-9.87, 0.79, 18.16], [-12.71, 4.08, 7.56], [-11.3, 3.26, 9.73], [-12.71, 2.45, 10.79], [-12.71, 4.08, 11.87], [-11.29, 3.26, 13.97], [-12.68, 4.04, 16.04], [-12.7, 2.44, 17.19], [-11.32, 3.26, 18.31], [-7.07, -0.81, 7.56], [-5.65, -1.63, 9.73], [-7.06, -2.44, 10.79], [-7.06, -0.81, 11.87], [-5.65, -1.64, 13.98], [-7.05, -0.83, 16.08], [-7.05, 7.33, 17.17], [-5.68, -1.64, 18.25], [-8.48, 1.64, 7.56], [-7.06, 0.82, 9.73], [-8.47, 0.0, 10.79], [-8.47, 1.63, 11.87], [-7.07, 0.81, 13.98], [-8.49, 1.66, 16.09], [-8.48, -0.01, 17.09], [-7.07, 0.79, 18.2], [-9.89, 4.08, 7.56], [-8.47, 3.26, 9.73], [-9.88, 2.45, 10.79], [-9.88, 4.08, 11.87], [-8.47, 3.26, 13.98], [-9.86, 4.05, 16.09], [-9.91, 2.46, 17.23], [-8.45, 3.28, 18.26], [-11.3, -3.26, 7.56], [-9.88, 5.71, 9.73], [-11.3, 4.9, 10.79], [-11.3, -3.26, 11.87], [-9.87, 5.7, 13.97], [-11.26, -3.27, 16.03], [-11.27, 4.85, 17.14], [-9.89, 5.74, 18.16], [-5.65, 1.64, 7.56], [-4.24, 0.82, 9.73], [-5.65, 0.0, 10.79], [-5.65, 1.63, 11.87], [-4.25, 0.81, 13.98], [-5.65, 1.64, 16.08], [-5.65, -0.01, 17.15], [-4.24, 0.81, 18.17], [-7.07, 4.08, 7.56], [-5.65, 3.26, 9.73], [-7.06, 2.45, 10.79], [-7.06, 4.08, 11.87], [-5.66, 3.26, 13.97], [-7.05, 4.09, 16.1], [-7.08, 2.44, 17.18], [-5.7, 3.22, 18.27], [-8.48, 6.53, 7.56], [-7.06, 5.71, 9.73], [-8.47, 4.9, 10.79], [-8.47, 6.52, 11.87], [-7.05, 5.7, 13.98], [-8.43, 6.5, 16.09], [-8.45, 4.88, 17.2], [-7.06, 5.69, 18.34], [-2.83, 1.64, 7.56], [-1.41, 0.82, 9.73], [-2.82, 0.0, 10.79], [-2.82, 1.63, 11.87], [-1.42, 0.82, 13.96], [-2.84, 1.61, 16.08], [-2.79, -0.01, 17.2], [-1.34, 0.85, 18.18], [-4.24, 4.08, 7.56], [-2.82, 3.26, 9.73], [-4.24, 2.45, 10.79], [-4.24, 4.08, 11.87], [-2.84, 3.26, 13.97], [-4.3, 4.06, 16.07], [-4.24, 2.45, 17.17], [-2.78, 3.29, 18.16], [-5.65, 6.53, 7.56], [-4.24, 5.71, 9.73], [-5.65, 4.9, 10.79], [-5.65, 6.52, 11.87], [-4.25, 5.71, 13.97], [-5.65, 6.52, 16.12], [-5.67, 4.89, 17.23], [-4.21, 5.68, 18.18], [-0.0, 1.64, 7.56], [-12.71, -4.07, 9.73], [-0.0, 0.0, 10.79], [-14.12, -3.26, 11.87], [-12.7, -4.08, 13.96], [-14.12, -3.24, 16.02], [-14.11, 4.9, 17.03], [-12.7, -4.08, 18.04], [-1.42, 4.08, 7.56], [-0.0, 3.26, 9.73], [-1.41, 2.45, 10.79], [-1.41, 4.08, 11.87], [-0.0, 3.27, 13.95], [-1.42, 4.06, 16.02], [-1.42, 2.44, 17.06], [-14.12, -1.64, 18.22], [-2.83, 6.53, 7.56], [-1.41, 5.71, 9.73], [-2.82, 4.9, 10.79], [-2.82, 6.52, 11.87], [-1.42, 5.72, 13.96], [-2.87, 6.56, 16.04], [-2.87, 4.89, 17.04], [-1.45, 5.7, 18.06], [-4.24, -0.81, 7.56], [-2.82, 8.16, 9.73], [-4.24, 7.34, 10.79], [-4.24, -0.81, 11.87], [-2.83, 8.16, 13.96], [-4.22, -0.83, 16.11], [-4.23, 7.36, 17.24], [-2.78, 8.17, 18.3], [-0.0, 6.53, 7.56], [-12.71, 0.82, 9.73], [-0.0, 4.9, 10.79], [-14.12, 1.63, 11.87], [-12.71, 0.83, 13.96], [-14.1, 1.64, 16.05], [-0.01, 4.87, 17.1], [-12.77, 0.76, 18.22], [-1.42, 8.97, 7.56], [-0.0, 8.16, 9.73], [-1.41, 7.34, 10.79], [-1.41, 8.97, 11.87], [-0.0, 8.15, 13.96], [-1.43, 8.97, 16.04], [-1.44, 7.35, 17.1], [-0.02, 8.16, 18.15], [-3.09, 4.06, 30.84], [-11.01, -2.43, 30.84], [-0.3, 1.07, 29.75], [-13.81, 0.57, 29.75], [-9.4, -1.63, 28.62], [-11.76, -4.07, 28.63], [-1.95, 2.95, 27.79], [-12.15, -1.32, 27.79], [-13.68, -4.58, 26.51], [-0.42, 6.21, 26.51], [-2.94, 3.8, 24.14], [-11.16, -2.16, 24.18], [-0.26, 1.13, 23.26], [-13.82, 0.48, 23.27], [-8.94, -1.61, 22.39], [-11.85, 5.38, 22.52], [-1.55, 2.35, 20.26], [-12.6, -0.83, 20.28], [-13.56, 4.9, 20.22], [-0.43, 6.51, 20.19], [-12.51, 4.06, 30.84], [-6.3, 2.47, 30.84], [-9.72, 1.07, 29.75], [-9.1, 5.46, 29.75], [-4.7, 3.27, 28.62], [-7.05, 0.82, 28.63], [-11.36, 2.95, 27.79], [-7.44, 3.58, 27.79], [-8.97, 0.31, 26.51], [-9.84, 6.21, 26.51], [-12.17, 3.56, 24.58], [-6.89, 2.85, 24.46], [-9.81, 0.96, 23.22], [-8.99, 5.36, 23.05], [-5.16, 3.22, 22.37], [-7.05, 0.81, 22.55], [-11.32, 2.97, 21.08], [-7.4, 4.04, 20.49], [-8.74, 0.26, 20.33], [-10.38, -3.1, 20.43], [-7.8, -0.83, 30.84], [-1.6, 7.36, 30.84], [-5.01, 5.96, 29.75], [-4.4, 0.57, 29.75], [-14.11, 3.27, 28.62], [-2.34, 5.71, 28.63], [-6.66, -1.95, 27.79], [-2.74, 8.47, 27.79], [-4.27, 5.2, 26.51], [-5.13, 1.32, 26.51], [-7.2, -1.2, 24.48], [-1.93, 7.84, 24.56], [-5.09, 6.04, 22.99], [-4.29, 0.66, 23.21], [-14.1, 3.25, 22.43], [-2.21, 6.04, 22.48], [-6.65, 7.36, 20.53], [-2.75, 8.43, 21.05], [-3.67, 4.7, 20.41], [-5.4, 1.33, 20.33]], "relaxed_positions_A": [[-12.71, -0.81, 7.56], [-11.3, -1.63, 9.73], [-12.71, -2.44, 10.79], [-12.71, -0.81, 11.87], [-11.29, -1.63, 13.94], [-12.7, -0.8, 16.0], [-12.71, -2.43, 17.06], [-11.32, -1.65, 18.13], [-9.89, -0.81, 7.56], [-8.47, -1.63, 9.73], [-9.88, -2.44, 10.79], [-9.88, -0.81, 11.87], [-8.47, -1.64, 13.95], [-9.88, -0.82, 16.03], [-9.86, -2.44, 17.1], [-8.46, -1.6, 18.19], [-11.3, 1.64, 7.56], [-9.88, 0.82, 9.73], [-11.3, 0.0, 10.79], [-11.3, 1.63, 11.87], [-9.88, 0.82, 13.96], [-11.3, 1.63, 16.07], [-11.3, -0.01, 17.11], [-9.87, 0.81, 18.1], [-12.71, 4.08, 7.56], [-11.3, 3.26, 9.73], [-12.71, 2.45, 10.79], [-12.71, 4.08, 11.87], [-11.28, 3.25, 13.95], [-12.69, 4.05, 16.0], [-12.7, 2.44, 17.13], [-11.32, 3.27, 18.18], [-7.07, -0.81, 7.56], [-5.65, -1.63, 9.73], [-7.06, -2.44, 10.79], [-7.06, -0.81, 11.87], [-5.64, -1.64, 13.96], [-7.06, -0.82, 16.04], [-7.06, 7.34, 17.14], [-5.67, -1.64, 18.17], [-8.48, 1.64, 7.56], [-7.06, 0.82, 9.73], [-8.47, 0.0, 10.79], [-8.47, 1.63, 11.87], [-7.07, 0.81, 13.96], [-8.47, 1.66, 16.06], [-8.47, -0.0, 17.07], [-7.05, 0.81, 18.15], [-9.89, 4.08, 7.56], [-8.47, 3.26, 9.73], [-9.88, 2.45, 10.79], [-9.88, 4.08, 11.87], [-8.46, 3.27, 13.96], [-9.86, 4.07, 16.05], [-9.9, 2.47, 17.17], [-8.45, 3.28, 18.17], [-11.3, -3.26, 7.56], [-9.88, 5.71, 9.73], [-11.3, 4.9, 10.79], [-11.3, -3.26, 11.87], [-9.86, 5.7, 13.95], [-11.27, -3.25, 16.01], [-11.28, 4.87, 17.09], [-9.9, 5.74, 18.11], [-5.65, 1.64, 7.56], [-4.24, 0.82, 9.73], [-5.65, 0.0, 10.79], [-5.65, 1.63, 11.87], [-4.24, 0.81, 13.95], [-5.65, 1.64, 16.03], [-5.65, -0.01, 17.1], [-4.25, 0.81, 18.1], [-7.07, 4.08, 7.56], [-5.65, 3.26, 9.73], [-7.06, 2.45, 10.79], [-7.06, 4.08, 11.87], [-5.66, 3.26, 13.95], [-7.05, 4.09, 16.07], [-7.06, 2.46, 17.13], [-5.66, 3.23, 18.2], [-8.48, 6.53, 7.56], [-7.06, 5.71, 9.73], [-8.47, 4.9, 10.79], [-8.47, 6.52, 11.87], [-7.05, 5.71, 13.96], [-8.44, 6.51, 16.06], [-8.46, 4.9, 17.16], [-7.06, 5.7, 18.28], [-2.83, 1.64, 7.56], [-1.41, 0.82, 9.73], [-2.82, 0.0, 10.79], [-2.82, 1.63, 11.87], [-1.42, 0.83, 13.94], [-2.83, 1.61, 16.04], [-2.8, -0.01, 17.17], [-1.36, 0.85, 18.16], [-4.24, 4.08, 7.56], [-2.82, 3.26, 9.73], [-4.24, 2.45, 10.79], [-4.24, 4.08, 11.87], [-2.84, 3.25, 13.95], [-4.27, 4.07, 16.04], [-4.24, 2.44, 17.12], [-2.8, 3.29, 18.12], [-5.65, 6.53, 7.56], [-4.24, 5.71, 9.73], [-5.65, 4.9, 10.79], [-5.65, 6.52, 11.87], [-4.25, 5.71, 13.95], [-5.66, 6.52, 16.08], [-5.66, 4.89, 17.19], [-4.21, 5.68, 18.13], [-0.0, 1.64, 7.56], [-12.71, -4.07, 9.73], [-0.0, 0.0, 10.79], [-14.12, -3.26, 11.87], [-12.7, -4.08, 13.94], [-14.12, -3.24, 16.0], [-14.11, 4.9, 17.02], [-12.7, -4.08, 18.01], [-1.42, 4.08, 7.56], [-0.0, 3.26, 9.73], [-1.41, 2.45, 10.79], [-1.41, 4.08, 11.87], [0.0, 3.27, 13.93], [-1.41, 4.07, 16.0], [-1.41, 2.45, 17.05], [-14.11, -1.63, 18.17], [-2.83, 6.53, 7.56], [-1.41, 5.71, 9.73], [-2.82, 4.9, 10.79], [-2.82, 6.52, 11.87], [-1.42, 5.71, 13.94], [-2.86, 6.55, 16.01], [-2.84, 4.9, 17.04], [-1.43, 5.72, 18.01], [-4.24, -0.81, 7.56], [-2.82, 8.16, 9.73], [-4.24, 7.34, 10.79], [-4.24, -0.81, 11.87], [-2.83, 8.17, 13.94], [-4.23, -0.83, 16.06], [-4.23, 7.35, 17.18], [-2.78, 8.16, 18.19], [-0.0, 6.53, 7.56], [-12.71, 0.82, 9.73], [-0.0, 4.9, 10.79], [-14.12, 1.63, 11.87], [-12.7, 0.83, 13.94], [-14.11, 1.63, 15.99], [-0.0, 4.88, 17.07], [-12.77, 0.77, 18.17], [-1.42, 8.97, 7.56], [-0.0, 8.16, 9.73], [-1.41, 7.34, 10.79], [-1.41, 8.97, 11.87], [-0.0, 8.16, 13.94], [-1.42, 8.98, 16.02], [-1.43, 7.36, 17.05], [0.0, 8.14, 18.1], [-3.09, 4.07, 30.88], [-11.01, -2.42, 30.88], [-0.3, 1.07, 29.79], [-13.81, 0.58, 29.79], [-9.4, -1.62, 28.66], [-11.75, -4.06, 28.66], [-1.95, 2.95, 27.83], [-12.15, -1.31, 27.83], [-13.68, -4.57, 26.55], [-0.42, 6.22, 26.55], [-3.04, 3.89, 24.15], [-11.05, -2.24, 24.15], [-0.3, 1.2, 23.24], [-13.8, 0.46, 23.22], [-8.87, -1.56, 22.28], [-11.93, 5.36, 22.49], [-1.58, 2.42, 20.21], [-12.57, -0.85, 20.21], [-13.63, 4.89, 20.14], [-0.42, 6.52, 20.14], [-12.5, 4.07, 30.88], [-6.3, 2.47, 30.88], [-9.71, 1.07, 29.79], [-9.1, 5.47, 29.79], [-4.69, 3.27, 28.66], [-7.05, 0.83, 28.66], [-11.36, 2.95, 27.83], [-7.44, 3.58, 27.83], [-8.97, 0.32, 26.55], [-9.83, 6.22, 26.55], [-12.22, 3.58, 24.58], [-6.84, 2.79, 24.47], [-9.81, 0.98, 23.14], [-8.98, 5.35, 22.89], [-5.23, 3.21, 22.28], [-7.06, 0.83, 22.46], [-11.38, 2.96, 21.1], [-7.46, 4.02, 20.45], [-8.72, 0.33, 20.26], [-10.37, -3.11, 20.42], [-7.8, -0.82, 30.88], [-1.59, 7.37, 30.88], [-5.01, 5.96, 29.79], [-4.39, 0.58, 29.79], [-14.11, 3.27, 28.66], [-2.34, 5.72, 28.66], [-6.65, -1.94, 27.83], [-2.73, 8.47, 27.83], [-4.26, 5.21, 26.55], [-5.13, 1.33, 26.55], [-7.26, -1.14, 24.46], [-1.87, 7.86, 24.57], [-5.1, 6.06, 22.9], [-4.3, 0.67, 23.13], [-14.1, 3.27, 22.38], [-2.16, 6.08, 22.48], [-6.61, 7.4, 20.46], [-2.71, 8.46, 21.08], [-3.7, 4.75, 20.42], [-5.39, 1.31, 20.26]], "largest_force_eV_per_A": 0.011}, "notes_on_the_results": {"warnings": ["The joined cell has rearranged, moving an atom of Te in NbTe₄ by 1.3 Å, and another search could end elsewhere."]}, "run_times": ["structure search with the learned potential PET-MAD and D3 (220 atoms): 296 s on 16 vCPUs (AMD EPYC).", "r²SCAN+rVV10 relaxation of a slab in our DFT code, 5 runs (60 to 220 atoms): 101 to 2,518 s each on 16 vCPUs (Intel Xeon).", "r²SCAN+rVV10 single point of a slab in our DFT code, 5 runs (60 to 220 atoms): 52 to 648 s each on 16 vCPUs (Intel Xeon)."]}